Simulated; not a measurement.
{"subject": "Diffusion of one Rh adatom on Ta(100)", "series": ["Adatoms on Ta(100), in which the adatom changes", "Rh adatoms on metals' bcc (100) faces, in which the substrate's metal changes"], "substrate": "The cell has Ta₉₆ and one adatom, in 13.18 × 13.18 Å at 90°, and is 23.7 Å high. It was cut from the bcc crystal (a = 3.294 Å in r²SCAN+rVV10), and its lowest 32 atoms are held. The clean slab was relaxed in each semilocal method, also from one random shake, which found nothing lower by over 0.02 eV. No other reconstruction was tried, whatever the real face does.", "method": {"r²SCAN+rVV10": "Plane-wave PAW in the DFT code, with a cutoff of 450 eV (the middle of a smooth one), 3 × 3 k-points centred on Γ, Gaussian smearing of 0.15 eV extrapolated to zero, and a dipole correction. Spin is collinear, with a free moment. Each site and saddle is converged to 0.03 eV/Å on DFT's own forces, and each saddle's DFT curvature along its path is negative or nearly zero, unless a doubt says otherwise. Forces had an SCF tolerance of 1e-6 eV an atom, which is looser than the default. Each energy had the default, and the program's search for lower electronic states.", "PBEsol": "Converged in the same way at its own lattice constant (-0.4%), with a cutoff of 420 eV. Its points began at r²SCAN+rVV10's, and it had no search of its own for other sites or paths.", "RPBE": "Converged in the same way at its own lattice constant (+1.4%), with a cutoff of 420 eV. Its points began at r²SCAN+rVV10's, and it had no search of its own for other sites or paths.", "search": "The learned potential PET-MAD-S v1.6.0 and then PET-OMat-S v1.0.0, corrected to this case's 21 r²SCAN+rVV10 points, proposed the structures. From 5 unlike places it found 1 site and traced 2 paths between sites, and 2 exchanges with one surface atom, of which DFT followed the lowest if it came within about 0.6 eV of the hops. Every energy here is DFT's, but which sites a saddle joins, and the stability of each point in other directions, rest on that corrected potential.", "left_out": "The energies have no zero-point or thermal part, and no spin–orbit coupling. The cell is neutral, and the surface has no defects but those named."}, "known_errors": ["Against 87 measured barriers on flat faces, mostly of metals, r²SCAN+rVV10's median error is 26% (0.08 eV), more often too high than too low, which misses our mark of 20%. Between cases that share an adatom or a substrate and differ by over 0.1 eV, it has the right order in 169 of 186 pairs, with a mean error of 47% of the mean difference. The measurements have errors too, and those of different laboratories sometimes differ severalfold. On the 67 that all three have, the median errors are 25% in r²SCAN+rVV10, 26% in PBEsol and 19% in RPBE.", "Against 26 measured adsorption energies of metal atoms, nearly all on metals, r²SCAN+rVV10's median error is 26% (0.53 eV; always guessing the measured median gives 15%), and it binds too strongly in 21. That misses our mark of 10%.", "A harder search from other starts, begun on another potential, was made for 24 random cases of this sort. It changed none of 31 barriers by over 0.03 eV, and 2 more had a value in only one of the searches. Rearranged structures are only met by chance, and it met one over 0.1 eV below the usual search's lowest in 1 of those cases. In one its lowest site was 1.6 eV (20%) higher.", "In 15 random cases on flat metals, two more layers with a finer k-mesh and more vacuum changed barriers by a mean of 0.01 eV (2% of their mean size) and at most 0.03 eV, and adsorption energies by a mean of 0.04 eV (1% or less of their mean size) and at most 0.14 eV. In 1 case the larger cell gave no barrier. In one more the two cells' lowest sites were unlike structures, 2.8 eV apart.", "In 11 random cases on flat metals, a wider cell changed barriers by a mean of 0.01 eV (3% of their mean size) and at most 0.07 eV, and adsorption energies by a mean of 0.04 eV (1% of their mean size) and at most 0.11 eV. In one more the two cells' lowest sites were unlike structures, 1.1 eV apart."], "meanings": "An adsorption energy is from the clean slab and the free atom, and is negative where the atom binds. A barrier for hopping is the highest saddle on the lowest route that was found from the adatom's lowest site to a copy of it, less that site's energy. A structure counts as rearranged, and not as a site, if an atom of the slab has left its place, or if the adatom lies over 2 Å below where it would touch the slab from above (by covalent radii). In an exchange the adatom takes a surface atom's place, and that atom becomes the adatom. Its barrier also counts from the lowest site.", "energies_eV": {"barrier for hopping, in the easiest direction": {"r²SCAN+rVV10": 1.921, "PBEsol": 1.861, "RPBE": 1.85}, "barrier for exchange with a surface atom": {"r²SCAN+rVV10": 2.21, "PBEsol": 2.109, "RPBE": 2.151}, "adsorption energy": {"r²SCAN+rVV10": -7.33, "PBEsol": -8.11, "RPBE": -6.658}, "energy after an exchange, from the adatom's lowest site": {"r²SCAN+rVV10": 1.62}}, "agreement_between_methods": ["The barrier for hopping spans 0.071 eV among these 3 methods, or 4% of their mean size.", "The adsorption energy spans 1.452 eV among these 3 methods, or 20% of their mean size.", "Of the easiest hop and exchange, the easiest hop is lower in r²SCAN+rVV10, PBEsol and RPBE.", "They agree on the sign of each energy that more than one of them gives."], "rates_per_second": {"about": "At 25, 100, 250 and 400 °C, for crossing one copy of that saddle from the site that its barrier counts from, by transition-state theory with no tunnelling or recrossing. Every method takes r²SCAN+rVV10's prefactors, which treat the adatom alone, on a held slab, as a quantum harmonic oscillator. The prefactors haven't been checked against measurements, and an error of 0.1 eV in a barrier changes a rate 49-fold at 25 °C and 5.6-fold at 400 °C.", "hopping, in the easiest direction": {"prefactor": "2.7e12, 2.7e12, 2.7e12, 2.7e12 (from vibrations of 3.4, 3.4 and 5.3 THz at the site, and 3.9 and 5.8 THz across the saddle)", "r²SCAN+rVV10": "9.1e-21, 3.0e-14, 8.4e-7, 1.1e-2", "PBEsol": "9.4e-20, 2.0e-13, 3.2e-6, 3.1e-2", "RPBE": "1.4e-19, 2.8e-13, 4.0e-6, 3.8e-2", "fastest_over_slowest": "16, 9.1, 4.8, 3.4"}, "exchange with a surface atom": {"prefactor": "2.7e12, 2.7e12, 2.7e12, 2.7e12 (assumed to be that for hopping in the easiest direction, so these rates may be tenfold off or more)", "r²SCAN+rVV10": "1.2e-25, 3.8e-18, 1.4e-9, 7.6e-5", "PBEsol": "6.0e-24, 8.8e-17, 1.3e-8, 4.4e-4", "RPBE": "1.2e-24, 2.4e-17, 5.1e-9, 2.1e-4", "fastest_over_slowest": "51, 23, 9.4, 5.7"}}, "routes_in_r²SCAN+rVV10": {"barrier for hopping, in the easiest direction": "Routes of this height span the whole plane. On the corrected potential one of them has 1 move, of 3.3 Å, and advances by (3.3, 0.0) Å.", "barrier for exchange with a surface atom": "On the corrected potential the Ta atom that is pushed out ends 4.4 Å from where the adatom was."}, "sites_and_saddles_in_r²SCAN+rVV10": {"lowest site": {"place": "a fourfold hollow", "nearest_neighbours_A": "4 Ta at 2.62, 1 Ta at 3.01", "height_over_the_clean_slab's_outermost_atom_A": 1.45, "most_displaced_atom_of_the_slab": "Ta, by 0.13 Å", "adatom's_Bader_charge_e": -1.17, "adatom's_Hirshfeld_moment_muB": 0.0, "change_in_the_work_function_eV": -0.01, "atoms_around_the_adatom_A": "Rh 0.00 0.00 0.00; Ta -1.57 -1.57 -1.38; Ta 1.57 -1.57 -1.38; Ta -1.57 1.57 -1.38; Ta 1.57 1.57 -1.39; Ta 0.00 0.00 -3.01"}, "saddle of the hop": {"energy_over_the_lowest_site_eV": 1.921, "place": "a bridge", "nearest_neighbours_A": "2 Ta at 2.35, 1 Ta at 2.78, 1 Ta at 2.79", "height_over_the_clean_slab's_outermost_atom_A": 1.0, "most_displaced_atom_of_the_slab": "Ta, by 0.60 Å", "adatom's_Bader_charge_e": -1.16, "adatom's_Hirshfeld_moment_muB": 0.23, "cell's_moment_muB": 1.13, "change_in_the_work_function_eV": 0.16, "adatom's_rough_share_of_the_motion_along_the_path": 0.9, "atoms_around_the_adatom_A": "Rh 0.00 0.00 0.00; Ta 0.00 -2.21 -0.80; Ta 0.00 2.21 -0.80; Ta 1.56 0.00 -2.31; Ta -1.56 0.00 -2.30; Ta 3.20 1.69 -0.98; Ta 3.20 -1.69 -0.98; Ta -3.21 -1.69 -0.98; Ta -3.21 1.69 -0.98"}, "saddle of the exchange": {"energy_over_the_lowest_site_eV": 2.21, "nearest_neighbours_A": "1 Ta at 2.49, 1 Ta at 2.57, 1 Ta at 2.74, 1 Ta at 2.75, 1 Ta at 2.86, 1 Ta at 2.87", "height_over_the_clean_slab's_outermost_atom_A": 0.26, "most_displaced_atom_of_the_slab": "Ta, by 1.95 Å, with its neighbours 1 Rh at 2.57, 1 Ta at 2.65, 1 Ta at 2.66, 1 Ta at 2.67, 1 Ta at 2.97 Å", "adatom's_Bader_charge_e": -1.28, "adatom's_Hirshfeld_moment_muB": 0.0, "change_in_the_work_function_eV": 0.02, "adatom's_rough_share_of_the_motion_along_the_path": 0.58, "atoms_around_the_adatom_A": "Rh 0.00 0.00 0.00; Ta 1.16 1.15 -1.87; Ta -1.72 -1.75 0.75; Ta -0.49 2.69 -0.22; Ta 2.69 -0.51 -0.22; Ta -2.14 0.98 -1.62; Ta 0.99 -2.15 -1.62; Ta -0.53 -0.55 -3.42; Ta -2.21 -2.22 -1.81; Ta 2.70 2.70 -0.27; Ta -3.99 -0.66 -0.15; Ta -0.65 -4.02 -0.15"}, "end of the exchange": {"energy_over_the_lowest_site_eV": 1.62, "nearest_neighbours_A": "1 Ta at 2.45, 1 Ta at 2.63, 2 Ta at 2.68, 1 Ta at 2.81", "height_over_the_clean_slab's_outermost_atom_A": -0.11, "most_displaced_atom_of_the_slab": "Ta, by 2.51 Å, with its neighbours 1 Rh at 2.45, 2 Ta at 2.67, 1 Ta at 2.76, 1 Ta at 3.02 Å", "place": "in the place of the atom that it pushed out", "adatom's_Bader_charge_e": -1.25, "adatom's_Hirshfeld_moment_muB": 0.0, "change_in_the_work_function_eV": -0.19, "atoms_around_the_adatom_A": "Rh 0.00 0.00 0.00; Ta -1.34 -1.34 1.56; Ta -1.55 -1.55 -1.45; Ta 1.74 -1.53 -1.34; Ta -1.53 1.75 -1.34; Ta 1.75 1.75 -1.33; Ta 0.11 0.11 -3.05; Ta 0.05 -3.18 0.22; Ta -3.19 0.05 0.22; Ta 3.40 0.11 0.11; Ta 0.11 3.40 0.11"}}, "clean_surface": {"work_function_eV": {"r²SCAN+rVV10": 3.9, "PBEsol": 3.87, "RPBE": 3.62}, "top_layer's_d_band_centre_from_the_Fermi_level_eV": {"r²SCAN+rVV10": {"Ta": 0.92}}}, "free_atom": {"moment_muB": {"r²SCAN+rVV10": 3.0, "PBEsol": 3.0, "RPBE": 3.0}}, "run_times": ["r²SCAN+rVV10 relaxation of a bulk metal in the DFT code (1 atoms): 12 s on 8 vCPUs (AMD EPYC).", "r²SCAN+rVV10 relaxation of a clean slab (96 atoms): 1,426 s on 16 vCPUs (AMD EPYC).", "search for sites and paths on the learned potential PET-MAD-S v1.6.0 (97 atoms): 204 s on 8 vCPUs (AMD EPYC).", "r²SCAN+rVV10 single points that steer the search in the DFT code, 4 runs (97 atoms): 356 to 2,200 s each on 16 vCPUs (AMD EPYC 9755, Intel Xeon).", "search for sites and paths on the learned potential PET-OMat-S v1.0.0, corrected to the DFT points so far, 4 runs (97 atoms): 78 to 302 s each on 8 vCPUs (AMD EPYC, Intel Xeon).", "r²SCAN+rVV10 points that settle a minimum, and its search for lower states, in the DFT code, 2 runs (97 atoms): 88 to 89 s each on one H100.", "r²SCAN+rVV10 points that settle a saddle, and its search for lower states, in the DFT code, 2 runs (97 atoms): 98 to 222 s each on one H100.", "r²SCAN+rVV10 single point of a clean slab, with the search for lower states, in the DFT code (96 atoms): 3,203 s on 16 vCPUs (AMD EPYC).", "r²SCAN+rVV10 states of a free atom in the DFT code (1 atoms): 35 s on 8 vCPUs (AMD EPYC).", "r²SCAN+rVV10 single points for the adatom's vibrations in the DFT code, 2 runs (97 atoms): 33 to 97 s each on one H100.", "PBEsol relaxation of a bulk metal in the DFT code (1 atoms): 8 s on 8 vCPUs (AMD EPYC).", "PBEsol relaxation of a clean slab, 2 runs (96 atoms): 50 to 502 s each on 16 vCPUs (AMD EPYC).", "PBEsol single point of a clean slab, with the search for lower states, in the DFT code (96 atoms): 601 s on 16 vCPUs (AMD EPYC).", "PBEsol states of a free atom in the DFT code (1 atoms): 15 s on 8 vCPUs (AMD EPYC).", "PBEsol points that settle a minimum, and its search for lower states, in the DFT code (97 atoms): 46 s on one H100.", "PBEsol points that settle a saddle, and its search for lower states, in the DFT code, 2 runs (97 atoms): 74 to 76 s each on one H100.", "RPBE relaxation of a bulk metal in the DFT code (1 atoms): 9 s on 8 vCPUs (AMD EPYC).", "RPBE relaxation of a clean slab, 2 runs (96 atoms): 108 to 612 s each on 16 vCPUs (AMD EPYC, Intel Xeon).", "RPBE single point of a clean slab, with the search for lower states, in the DFT code (96 atoms): 774 s on 16 vCPUs (Intel Xeon).", "RPBE states of a free atom in the DFT code (1 atoms): 13 s on 8 vCPUs (AMD EPYC).", "RPBE points that settle a minimum, and its search for lower states, in the DFT code (97 atoms): 47 s on one H100.", "RPBE points that settle a saddle, and its search for lower states, in the DFT code, 2 runs (97 atoms): 74 to 104 s each on one H100."]}